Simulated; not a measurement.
{"formula": "HgZn2Cl6", "space_group": "C2/c", "property": "electric field gradients and quadrupole couplings", "method": {"name": "r²SCAN+rVV10", "program": "dft", "known_error": "These runs use's own PAW data, which differ from the ground state's."}, "notes": ["The gradients are for atoms at rest. Vzz is the tensor's principal value of largest size. A coupling is the size of eQVzz/h, for the isotope's tabulated quadrupole moment Q (Stone, IAEA, INDC(NDS)-0833, 2021). A site's number counts its element's sites in the structure's order.", "Spin–orbit coupling is left out, which can move the gradients at and beside Hg. In our tests it moved some heavy elements' by next to nothing, and Bi's in Bi₂Se₃ by over half.", "We haven't compared a gradient at Hg with measurement, so the known error doesn't cover it.", "The remaining notes are on the crystal's structure and ground state.", "The gap of a halide in r²SCAN+rVV10 is typically 25 to 35% too narrow, by our tests."], "caution": "Some of these results are doubtful; see the notes after them.", "structure": {"cell": {"a": 13.102, "b": 11.524, "c": 6.356, "beta": 110.85}, "sites": [["Hg", "4e", 0, 0.1704, 0.25], ["Zn", "8f", 0.1966, 0.4188, 0.2819], ["Cl", "8f", 0.1208, 0.0729, 0.6205], ["Cl", "8f", 0.131, 0.2548, 0.084], ["Cl", "8f", 0.1299, 0.4195, 0.566]], "relaxed_in": "r²SCAN+rVV10", "starting_structure": "a calculated one from the Alexandria database"}, "values": {"sites": {"Hg": {"Vzz_1e21_V_per_m2": 20.6, "asymmetry": 0.56, "Vzz_axis": "along b", "isotope": "201Hg", "quadrupole_coupling_size_MHz": 193, "highest_NQR_line_MHz": 101}, "Zn": {"Vzz_1e21_V_per_m2": -1.54, "asymmetry": 0.94, "isotope": "67Zn", "quadrupole_coupling_size_MHz": 4.55, "highest_NQR_line_MHz": 1.21}, "Cl1": {"Vzz_1e21_V_per_m2": -12.9, "asymmetry": 0.98, "isotope": "35Cl", "quadrupole_coupling_size_MHz": 25.5, "highest_NQR_line_MHz": 14.7}, "Cl2": {"Vzz_1e21_V_per_m2": -14.2, "asymmetry": 0.79, "isotope": "35Cl", "quadrupole_coupling_size_MHz": 28.0, "highest_NQR_line_MHz": 15.4}, "Cl3": {"Vzz_1e21_V_per_m2": -12.0, "asymmetry": 0.7, "isotope": "35Cl", "quadrupole_coupling_size_MHz": 23.6, "highest_NQR_line_MHz": 12.7}}}, "ground_state": {"method": "r²SCAN+rVV10", "program": "dft", "energy_above_hull_meV_per_atom": 27, "magnetic_order": "none"}, "notes_on_the_results": {"notes": ["Where the asymmetry is near 1, Vzz's sign and axis say little.", "The remaining notes are on the crystal's structure and ground state.", "The crystal's relaxation moved far from the starting structure."]}, "run_times": {"this_property": ["r²SCAN+rVV10 single point with electric field gradients (18 atoms, 90 k-points): 29 s on 4 vCPUs (Intel Xeon)."]}}